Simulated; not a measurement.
{"fragment": "SiH2Cl", "formula": "SiH2Cl", "covered_by": "F*, 12 in the cell, or 12.3 a nm²", "face": "CsCl-type RuSi(110)", "about": "Part of a network of reactions for the thermal atomic layer deposition of RuSi on itself. The slab was cut from the crystal at rev-vdW-DF2's lattice (a = 2.931 Å), and is 6.3 Å thick, with its lowest 50% of atoms held and Ru and Si outermost. In rev-vdW-DF2 it had the lowest surface energy of 8 endings of 5 low-index faces that aren't polar, each in its smallest cell, at chemical potentials midway between those of the film's equilibria with its two neighbouring solids. In rev-vdW-DF2's tests of this slab with Cl, CO and an adatom, a finer k-mesh than the energies' moved an energy of adsorption by up to 0.03 eV (1.5%), a wider cell (where the site was the same) by 0.02 eV (1.1%), and more held layers by 0.04 eV (2.2%), where the percentages are of those energies' mean size. The film is taken to be this form of the crystal, though it may grow in another, or be amorphous.", "method": "Plane-wave PAW DFT in our DFT code. rev-vdW-DF2 made the structures and vibrations, from starts that learned potentials proposed, and r²SCAN+rVV10, optB88-vdW and RPBE are single points on those structures. optB88-vdW is close kin to rev-vdW-DF2, so their agreement shows little. RPBE has no dispersion, so it binds large fragments too weakly, to the slab and to each other. A star marks what is adsorbed. Energies are electronic, with no zero-point energy unless they say so. PET-MAD ran with D3 dispersion. The slab is Ru32Si32, with its lowest 32 atoms held, in a cell of 0.97 nm² by 22.5 Å, with a dipole correction. Its k-mesh is 2×2 shifted for structures and 3×3 for energies, which are extrapolated from a Gaussian smearing of 0.2 eV. Each energy had a search for lower electronic states. rev-vdW-DF2's also tested for a magnet, and the other methods have spin only where it found one. In a bond or a structure the slab's atoms are marked (s) and the layer's (l), and z is from the slab's highest atom under the layer alone. Atoms count as bonded within 1.22 times the sum of their covalent radii plus 0.1 Å, and hollows of different stacking aren't told apart. Wavenumbers are with the slab held still, so by the reduced mass the stretch of a bond to one of its atoms is too low, by up to about half where that atom is much the lighter. The layer is held still too, so the stretch of a heavy atom's bond to one of its light atoms can be several times too low. The layer's copies are spectators, and whatever the equation names is added to them. Every structure has that same count, which stay whole on the slab but are arranged anew, and its energy is taken against the layer alone, as its own search arranged it, which needn't be the lowest way. What is added can squeeze the spectators into the rest of a small cell, which can cost more than on a wide face at this coverage. Only a metal atom that is added, bare or in a complex, may bond to spectators, and not if one of its ligands is their like. Any other bond to one counts as another species, and so as another step. Whether such a layer would form, or last at a process's temperature, isn't tested here.", "the_layer_alone_in_rev-vdW-DF2": {"copies_by_their_bonds": {"F to 1 Si": 10, "F to 1 Ru and 1 Si": 2}, "it_rebuilds_the_face": "It moves atoms of the slab by up to about 1.7 Å."}, "known_errors": ["Against 9 binding energies of H, O and small molecules on Ru, Rh and Ir, derived from measurements, the mean absolute error was 0.33 eV (29% of the mean size) in rev-vdW-DF2, 0.49 (43%) in r²SCAN+rVV10, 0.33 (29%) in optB88-vdW and 0.29 (25%) in RPBE. In rev-vdW-DF2, all of them were too strong. RPBE's error is mostly that of NH₃ and two alkanes, which it binds too weakly or not at all. In rev-vdW-DF2, 7 differences between them of over 0.2 eV (0.61 on average) were 25% off, and 100% had the right sign. So rev-vdW-DF2 missed our pass mark (0.2 eV and 25%, with differences under 50% off and 85% right in sign). Trends between faces are barely tested. No measured case had a halogen, a precursor or a large ligand, or was on Mo or a compound.", "That check is of clean faces. Among spectators only two values were checked, water's binding among O on Ru and CO's barrier to burning among O on Rh (with 0.44 of a layer, against the measured 0.5), and the mean absolute error was 0.18 eV (20% of the mean size) in rev-vdW-DF2, 0.33 (37%) in r²SCAN+rVV10, 0.18 (21%) in optB88-vdW and 0.27 (30%) in RPBE. These are too few for a pass.", "A lower arrangement may exist. A fragment that is no step's reactant has seldom had such a start.", "Of 161 random states and tops on covered faces, a search twice as long from another seed found one lower by over 0.1 eV for 29 (18%), by 1.12 eV at most, and only a higher one for 25. It found one for 1 of the 2 that had none.", "In 14 random cases with no spin in the narrower cells, VASP's r²SCAN+rVV10 gave the saddles' heights over their two ends within 0.008 eV of this program's on average (1.0% of their mean size), and 0.04 eV at worst."], "search": "The learned potential PET-MAD relaxed 128 starts, and then 64 changes to the lowest. Some were set aside, as a spectator rose out of contact with the slab (21 starts); it bonded to a spectator (21 starts); one of the slab's atoms left its site (10 starts); it broke up (5 starts). Another learned potential relaxed the lowest again. DFT relaxed 5 of the proposed structures.", "reaction": "SiH4(g) + HCl(g) → SiH2Cl* + 1.5 H2(g)", "its_energy_eV": {"covered": {"rev-vdW-DF2": -1.74, "r²SCAN+rVV10": -2.12, "optB88-vdW": -1.58, "RPBE": -0.4, "range": "1.72 eV, 118% of their mean size (0.54 eV without RPBE)", "signs": "agree"}, "clean": {"rev-vdW-DF2": -2.23, "r²SCAN+rVV10": -2.38, "optB88-vdW": -2.14, "RPBE": -1.51}}, "rise_from_the_clean_face_eV": {"rev-vdW-DF2": 0.48, "r²SCAN+rVV10": 0.26, "optB88-vdW": 0.55, "RPBE": 1.11, "range": "0.85 eV, 142% of their mean size (0.29 eV without RPBE)", "signs": "agree"}, "in_rev-vdW-DF2": {"bonded": "Si to 2 Ru; H to 1 Ru", "bonded_on_the_clean_face": "Si to 2 Ru; H to 1 Ru", "bonds_to_the_slab_Å": {"Si1–Ru(s)": [2.36, 2.58], "H2–Ru(s)": [1.67]}, "own_bonds_Å": {"Si1–H2": 1.78, "Si1–H3": 1.48, "Si1–Cl4": 2.09}, "bader_charge_e": 0.29, "bader_charges_e": {"Si1": 1.89, "H2": -0.33, "H3": -0.57, "Cl4": -0.7}, "work_function_eV": {"the_layer_alone": 6.91, "with_it": 6.6}, "wavenumbers_cm-1": "90 150 155 219 305 493 507 597 854 1013 1763 2209", "to_the_nearest_spectators_Å": ["H2–F(l) 2.36", "Si1–F(l) 2.83", "Cl4–F(l) 2.93"], "structure_Å": "Si1 0.00 0.00 0.79; H2 1.50 0.84 0.32; H3 0.78 -0.70 1.83; Cl4 -0.98 1.43 1.96; Ru(s) 1.09 1.08 -1.28; Ru(s) -1.04 -1.00 -1.07; F(l) 3.81 1.10 0.71; F(l) 2.18 -1.73 0.25; F(l) -3.47 0.76 0.59"}, "doubts": ["Some of these results are doubtful; see the notes after them."], "notes_on_the_results": {"doubts": ["SiH2Cl*, with the layer, moves an atom of the slab by about 1.89 Å, so it doesn't simply lie on the face as that was cut.", "In rev-vdW-DF2 3 of 5 starts of SiH2Cl* didn't stay as they were. The lowest of those moved an atom of the surface by 2.4 Å, 0.80 eV below the given state, which may be short-lived."]}, "run_times": ["a search for a fragment's layers with the learned potential PET-MAD (84 atoms): 1,757 s on 16 vCPUs (AMD EPYC).", "anneals by molecular dynamics, and relaxations with a learned potential, and not DFT (76 atoms): 115 s on one shared H100.", "relaxations with a learned potential, and not DFT, 2 runs (76 to 80 atoms): 1 to 3 s each on one shared H100.", "rev-vdW-DF2 relaxation of a slab in our DFT code, 10 runs (76 to 80 atoms): 64 to 254 s each on 16 vCPUs (AMD EPYC, Intel Xeon).", "rev-vdW-DF2 single point on a slab in our DFT code, with a search for lower electronic states, 5 runs (76 to 80 atoms): 23 to 507 s each on 16 vCPUs (AMD EPYC, Intel Xeon).", "a search for a fragment's poses with the learned potential PET-MAD (68 atoms): 106 s on 16 vCPUs (AMD EPYC).", "a search for a fragment's poses among spectators with the learned potential PET-MAD (80 atoms): 594 s on 16 vCPUs (Intel Xeon).", "r²SCAN+rVV10 single point on a slab in our DFT code, with a search for lower electronic states, 3 runs (76 to 80 atoms): 78 to 170 s each on 16 vCPUs (AMD EPYC).", "optB88-vdW single point on a slab in our DFT code, with a search for lower electronic states, 3 runs (76 to 80 atoms): 35 to 67 s each on 16 vCPUs (AMD EPYC, Intel Xeon).", "RPBE single point on a slab in our DFT code, with a search for lower electronic states, 3 runs (76 to 80 atoms): 23 to 33 s each on 16 vCPUs (AMD EPYC, Intel Xeon).", "rev-vdW-DF2 force constants of an adsorbate by finite differences in our DFT code (80 atoms): 371 s on 16 vCPUs (Intel Xeon)."]}